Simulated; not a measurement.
{"material": "amorphous Bi₂₈Ti₇Te₆₅ oxide", "nominal_atomic_percent": {"Bi": 9.79, "O": 65.03, "Te": 22.73, "Ti": 2.45}, "how_its_cells_were_made": "The learned potential PET-MAD-S 1.6 cooled 6 melts of about 102 atoms (starting temperature 3400 to 4100 K) at 75 to 89 K/ps, with its pressure corrected to DFT's, to 45% of their starting temperature, and then to 300 K in a few ps. VASP, in r²SCAN+rVV10 without spin, then relaxed each glass's atoms and volume at 0 K. Springs kept the hot anions from pairing. So fast a quench leaves more disorder than a real glass has, and the composition may really crystallise or unmix.", "cell": "Number 2 of 6. One cell's values scatter about the glass's.", "atoms_in_the_cell": {"Bi": 10, "O": 67, "Te": 23, "Ti": 3}, "structure": {"method": "A learned potential's quench, last relaxed in r²SCAN+rVV10 by our DFT code.", "cubic_cell_side_angstrom": 11.725, "positions_angstrom": {"Bi": [[5.3, 4.24, 5.15], [2.13, 8.25, 2.3], [5.49, 9.66, 1.53], [8.15, 6.67, 10.95], [10.27, 1.32, 7.36], [2.53, 3.77, 2.44], [3.83, 3.35, 10.74], [9.59, 8.35, 3.23], [6.86, 1.31, 6.94], [3.67, 1.59, 7.67]], "O": [[11.56, 8.51, 1.83], [3.72, 7.93, 10.03], [8.28, 4.6, 4.51], [3.69, 7.52, 5.14], [10.93, 10.9, 9.11], [3.95, 5.36, 3.17], [4.57, 1.5, 11.52], [5.97, 0.07, 1.67], [5.37, 2.96, 7.01], [6.13, 1.67, 4.78], [4.29, 8.95, 7.67], [10.61, 2.53, 9.28], [7.02, 2.56, 0.9], [8.81, 0.45, 2.1], [6.67, 9.91, 11.25], [10.86, 1.74, 0.16], [0.82, 1.93, 4.65], [11.1, 4.15, 11.16], [4.58, 9.63, 3.62], [11.07, 3.2, 6.59], [5.55, 6.41, 6.72], [1.37, 5.47, 0.72], [1.3, 0.84, 10.0], [1.69, 8.06, 0.14], [8.81, 4.98, 9.69], [8.78, 8.3, 9.72], [6.43, 6.58, 9.67], [10.59, 6.04, 4.5], [9.68, 10.29, 3.99], [8.37, 7.47, 5.07], [0.94, 4.52, 4.67], [11.57, 8.52, 4.51], [10.92, 7.07, 7.05], [2.86, 1.32, 2.51], [10.49, 6.65, 0.11], [0.62, 0.79, 7.36], [1.12, 6.47, 3.15], [3.51, 0.73, 5.72], [3.42, 4.9, 6.0], [9.3, 9.18, 0.47], [9.8, 1.14, 4.92], [11.42, 0.62, 2.51], [2.8, 11.26, 8.06], [8.93, 11.67, 11.18], [1.12, 5.08, 7.23], [3.85, 7.11, 1.08], [3.9, 2.87, 4.11], [1.79, 9.74, 9.69], [6.22, 4.22, 2.81], [5.92, 3.87, 10.22], [11.52, 10.7, 0.38], [8.66, 4.76, 1.36], [9.54, 9.47, 7.03], [7.21, 10.66, 6.12], [4.09, 4.2, 0.95], [8.13, 2.59, 8.5], [1.17, 6.58, 9.58], [7.44, 9.69, 2.83], [3.41, 10.48, 1.06], [4.22, 5.25, 8.66], [1.65, 10.5, 2.99], [0.59, 9.66, 7.26], [5.85, 7.21, 3.17], [1.8, 2.69, 0.26], [5.37, 0.51, 8.14], [1.34, 3.68, 9.47], [7.84, 10.68, 8.81]], "Te": [[2.68, 6.68, 11.03], [3.68, 6.51, 7.03], [1.0, 11.2, 8.71], [10.89, 8.61, 8.12], [8.97, 3.11, 10.1], [9.05, 5.84, 5.68], [11.15, 8.82, 0.01], [1.19, 3.34, 6.12], [7.91, 3.49, 2.46], [11.25, 5.18, 1.0], [10.92, 1.98, 3.68], [2.01, 11.69, 1.49], [8.12, 11.29, 3.64], [5.35, 8.3, 4.7], [0.2, 5.09, 8.9], [3.8, 9.73, 9.25], [0.95, 10.15, 4.96], [5.18, 5.8, 1.82], [0.68, 6.56, 4.96], [6.36, 0.99, 0.07], [4.44, 1.01, 4.11], [7.63, 9.42, 7.44], [6.13, 5.0, 8.68]], "Ti": [[10.21, 0.22, 0.78], [0.53, 2.4, 10.79], [8.28, 10.02, 10.63]]}}, "density": {"method": "The volume that VASP's r²SCAN+rVV10 gave after the learned potential's quench.", "known_error": "It was 4% from the measured density (root mean square) in 45 oxide glasses and dense films.", "g_per_cm3": 6.43}, "thermal_conductivity": {"method": "Calculated by the harmonic theory of Allen and Feldman, in r²SCAN+rVV10 without spin, by our plane-wave PAW DFT code. That relaxed the cell's atoms again at its volume, to 0.003 eV/Å, and found its force constants by perturbation theory, at 500 eV and Γ. They were interpolated to 4×4×4 wavevectors, with the long-ranged forces of the Born charges. A mode's diffusivity sums its couplings to the others by the heat flux, and we gave that sum's delta function a Gaussian's standard deviation of 0.86 meV, which is four spacings of the lower half of the modes. The modes have Bose–Einstein statistics, and the structure is frozen at every temperature. Anharmonicity, the long free paths of sound waves, any electrons' heat and a film's interfaces are left out.", "known_error": "It usually reads low, and it failed its check on films. For about 55 bulk oxide glasses at room temperature, it gave a median 0.8 of the measured value, and 0.65 to 1.1 for eight in ten. About a quarter of those were measured as diffusivities, which we multiplied by our own heat capacities. For 19 oxide and nitride films the median was 0.8 too, but that range was 0.5 to 1.6, and it predicted the changes between one laboratory's films no better than assuming none. In–Zn and In–Ga–Zn oxides read 0.45 to 0.75, and no oxide of Hf or Zr could be checked. Other temperatures are nearly unchecked, and the cold values can be much lower still, as Si₃N₄'s was at 100 K.", "at_300_k_w_per_m_k": 0.478, "along_x_y_and_z_at_300_k_w_per_m_k": [0.435, 0.515, 0.485], "by_temperature_w_per_m_k": {"100 K": 0.276, "150 K": 0.353, "200 K": 0.409, "250 K": 0.449, "300 K": 0.478, "400 K": 0.516, "500 K": 0.537, "600 K": 0.549}}, "dielectric_response": {"method": "Perturbation theory in r²SCAN+rVV10 by our DFT code, on a shifted 2×2×2 mesh, with the ions' part from the harmonic modes at Γ. One soft mode can dominate that part in a cell.", "known_error": "These weren't themselves checked against measurements. In 356 oxide cells both constants were a median 2% above those of a method in VASP, whose static constant erred by about 25% against measured oxides. That one was 1.6 to 1.8 times too high for five of nine films with much La or Zr, and only 0.4 to 0.6 of the four highest measured constants, those of Nb₂O₅, SrTa₂O₆, LaLuO₃ and a bismuth borate.", "electronic_dielectric_constant": 4.92, "static_dielectric_constant": 27.7, "mean_born_charges_e": {"Bi": 4.31, "O": -2.31, "Te": 4.18, "Ti": 5.07}}, "run_times": ["r²SCAN+rVV10 relaxation, perturbation theory with a field and Allen–Feldman sums in our DFT code (103 atoms): 851 s on 16 vCPUs (AMD EPYC)."]}